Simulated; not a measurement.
{"formula": "BiPS4", "space_group": "Ibca", "property": "point defect", "of": {"defect": "Tb on Bi's site", "site": ["Bi", "8e", 0, 0.25, 0.1059]}, "method": {"name": "r²SCAN+rVV10 supercell at one k-point, searched from several starting structures in PBEsol, corrected for its size, and set against HSE06's band edges, with the 4f electrons of Tb held in the core, as many as Tb³⁺ has", "program": "VASP 6.6.1, with our DFT code for the band edges and the permittivity, and pydefect 0.10.1 for the correction", "known_error": "This sort of defect wasn't checked systematically, but donors' levels deeper than 0.1 eV were 0.4 eV from measured ones on average, and anion vacancies' 0.6 eV; any level at which the 4f shell of Tb gains or loses an electron is missing, and so is any charge that needs one; formation energies were 0.5 eV off for Schottky and Frenkel pairs, nearly all in halides, and a like calculation of neutral oxygen vacancies was 0.8 eV off."}, "notes": ["An electron that might trap itself beside it wasn't sought. This Tb has no valence electron left to give once the defect's charge is 0, so at +2 the further holes are on the host's atoms. Only the nearest neighbours are listed, so longer bonds may be left out.", "The remaining notes are on the crystal's structure and ground state.", "Without spin–orbit coupling, the gap in r²SCAN+rVV10 of a compound of Pb, Bi or Po can be far wider than the real one, as it is in PbTe and Bi₂Te₃.", "With spin–orbit coupling a gap in r²SCAN+rVV10 is usually too narrow, so it needn't be nearer the real one than the gap without."], "caution": "Some of these results are doubtful; see the notes after them.", "structure": {"cell": {"a": 11.058, "b": 10.6, "c": 19.535}, "sites": [["Bi", "8e", 0, 0.25, 0.1059], ["Bi", "8e", 0, 0.25, 0.3624], ["P", "8c", 0.0366, 0, 0.25], ["P", "8d", 0.25, 0.2814, 0], ["S", "16f", 0.0707, 0.0046, 0.6646], ["S", "16f", 0.0958, 0.1108, 0.4964], ["S", "16f", 0.1409, 0.1584, 0.2578], ["S", "16f", 0.2404, 0.1738, 0.0864]], "relaxed_in": "r²SCAN+rVV10", "starting_structure": "a measured one from the Crystallography Open Database"}, "values": {"stable_charges": null, "transition_levels": null, "formation_energy_with_fermi_level_at_valence_band_top_eV": null, "formation_energy_with_fermi_level_in_mid_gap_eV": null}, "ground_state": {"method": "r²SCAN+rVV10", "program": "our DFT code", "energy_above_hull_meV_per_atom": 0, "magnetic_order": "none"}, "notes_on_the_results": {"notes": ["Charges from +4 to −2 were calculated, in a supercell of 48 atoms whose images lie 10.6 Å apart. There, at one mean-value k-point, away from Γ, VASP relaxed 24 defect structures with PBEsol, and then, with r²SCAN+rVV10, the best at each charge that the defect held. A relaxation stops, often at its first step in the second functional, once it is predicted to gain under 4 meV more in the first or 8 meV in the second, and that gain is counted. One that runs out of steps may have up to 50 meV left. The size correction (after Kumagai and Oba) uses a static permittivity taken as 25 to 96 by axis. In our DFT code's perturbation theory with r²SCAN a polar vibration is too near zero in frequency to fix the permittivity, and that vibration is taken as real and very soft. Of two sites it is on the one that is lowest at a charge of 0, by 0.05 eV in PBEsol. Its other charges were started only there, and on another site its levels may differ.", "The band edges are HSE06's, by our DFT code, 2.3 eV apart. Aligned by the mean electrostatic potential, HSE06's valence-band top lies 0.38 eV below r²SCAN+rVV10's, and its conduction-band bottom 0.13 eV above r²SCAN+rVV10's, whose gap is 1.78 eV with the supercell's settings. These values leave out spin–orbit coupling, which narrows the ground state's gap by 0.38 eV. Unless it is said below, a deep level stays put while those edges move, so its depth changes by that edge's shift.", "The defect's levels aren't settled, since at a charge of +4 and +3 the whole cell rearranged. Started from the same rearrangement, the perfect supercell gains nothing that matters in PBEsol, so the rearrangement is the defect's own, and reaches too far for this cell.", "The study goes on without counting those runs of the defect, so none of the numbers below is settled. That leaves no calculated state at a charge of +4 and +3, though one there may be stable. It may lie far lower, so any formation energy below may be far too high, and any charge beyond those that were calculated is a guess. As the Fermi level rises through the gap, the defect's charge goes from +2 to 0. (+2/0) lies 0.37 eV above the valence-band top and 1.92 eV below the conduction-band bottom. It takes more than one electron at once, but there the charge +1 lies 0.00 eV higher with its hole self-trapped (and its self-interaction taken out), so near that a negative U isn't shown.", "At a charge of 0, it has 8 S at 2.77 to 3.09 Å, where Bi had 6 S at 2.80 to 2.95 Å, and lies 0.3 Å off the site. At a charge of +2, it has 7 S at 2.73 to 2.95 Å, where Bi had 6 S at 2.80 to 2.95 Å (of which 1 S is now 3.42 Å away), and lies 0.7 Å off the site, and 2 S atoms have moved 0.8 to 0.9 Å off their sites, and two S have formed a bond of 2.17 Å.", "Formation energy, not settled: 0.12 eV with the Fermi level in mid-gap (−0.62 eV at the valence-band top and 0.12 eV at the conduction-band bottom), under the conditions of growth that favour the defect most, with chemical potentials, counted from the elements at 0 K, of −6.29 eV for Tb and −1.13 eV for Bi, in equilibrium with solid TbPS₄ from the Materials Project. Where the energy is below zero, the defect would form until it had moved the Fermi level.", "At a charge of +1 the defect can capture an electron from the conduction-band bottom, which frees 1.92 eV. Its luminescence isn't settled, since its levels aren't, so these numbers are only for information. The atoms then move, by 5.8 amu^½ Å in mass-weighted distance, and give 0.72 eV to phonons, so the emission peaks at 1.19 eV. Of that relaxation, 0.20 eV is the correction for the cell's size, mostly for the ions' polarisation beyond it. The motion and its forces are only those within the cell. By the forces that set off that motion, the phonons' mean energy is 33 meV, and so the Huang–Rhys factor is 22. That makes the band 0.36 eV wide at half its height in the cold, and 0.48 eV at 300 K. The two states' parabolas cross 0.49 eV up, which is the classical barrier to capture without light. Any error in HSE06's gap passes into these energies. This capture is at the level (+1/0), 0.37 eV above the valence-band top and 1.92 eV below the conduction-band bottom. That isn't among the levels above, since the state at a charge of +1 misses being stable by 0.00 eV where it comes nearest. In that state the hole traps itself. It is shared by two S, which close from 3.55 to 3.08 Å and hold 40% and 33% of its orbital.", "At a charge of +4 and +3 at least one starting structure didn't settle, or rearranged the whole cell, and is left out. The 4f electrons of Tb are held in the core, so any band edge, level or trapping that they would bring is left out.", "These further numbers aren't settled. States at a charge of +4 and +3 aren't counted, since the whole cell rearranged. If they are counted, then by r²SCAN+rVV10's own states, at +4, +3, +2, 0 and −2, without the trapped one, (+4/0) lies 0.74 eV above the valence-band top, and the uncounted state at a charge of +3 misses being stable by 1.02 eV.", "The remaining notes are on the crystal's structure and ground state.", "An estimate puts this formula's other structure higher. It rests on a stored DFT result in our DFT code's r²SCAN+D4, shifted by a fit to the scale of our DFT code's r²SCAN+rVV10. Only the shift depends on a structure that a learned potential relaxed.", "The ground state's band edges weren't searched for again with spin–orbit coupling, so its gap with that may be too wide."]}, "run_times": {"this_property": ["Our DFT code, r²SCAN single point (48 atoms, 12 k-points): 49 s on 4 vCPUs (AMD EPYC).", "Our DFT code, r²SCAN single point (48 atoms, 32 k-points): 18 s on 16 vCPUs (AMD EPYC).", "Our DFT code, r²SCAN single point with band energies, 4 runs (48 atoms): from 14 s (12 k-points, bands at 4 k-points) to 41 s (12 k-points, bands at 37 k-points) on 16 vCPUs (AMD EPYC), summing to 89 s.", "Our DFT code, HSE06 single point with band energies (48 atoms, 9 k-points, bands at 2 k-points): 4.8 min on 32 vCPUs (AMD EPYC).", "Our DFT code, r²SCAN DFPT Γ-point phonons, permittivity and Born charges with their ground state (48 atoms, 16 k-points, further k-points of its own for the field's response): 6.0 min on 16 vCPUs (AMD EPYC).", "Our DFT code, r²SCAN DFPT Γ-point phonons with their ground state (48 atoms, 72 k-points): 21 min on 16 vCPUs (AMD EPYC).", "pydefect, finite-size charge corrections, 30 runs: 2 to 4 s each on 4 vCPUs (AMD EPYC), summing to 71 s.", "Its runs, timed or not, include those on the perfect crystal, and any on an element, but not those behind its hull of competing phases."]}}